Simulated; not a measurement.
{"material": "amorphous SiO₂/largely crystalline HfO₂ with an oxide layer of 75% Ti and 25% Y", "family": "dipole layers between amorphous silica and largely crystalline hafnia", "design": {"dopant": "Ti", "codopant": "Y", "share": 25}, "added_cations_1e14_per_cm2": {"Ti": 5.44, "Y": 1.81}, "method": "Learned potentials made this structure. NEP89 quenched the two films, and PET-MAD relaxed them, and then, with every mass set to 25 u, melted the middle of the stack at 5000 K, held it at 3200 K for 4.5 ps, cooled it to 1400 K in 9 ps and then to 100 K, and relaxed it. r²SCAN at 500 eV (PAW, Γ point, dipole correction) then relaxed it for up to 12 steps, towards 0.12 eV/Å. Atoms tagged 0 stayed where the potentials put them, and those tagged 2 moved as one body. The undoped stacks' and crystalline oxides' values were calculated beforehand in the DFT code, with the same PAW files. A threshold shift is the vacuum step of a blank, which is the same stack with a layer of HfO₂, less this stack's.", "check_against_measurements": "This method missed its check: for six elements, differences between mean shifts were 0.32 V off, where 0.25 was allowed and predicting no change gives 0.44. That supports a large change's direction, and not its size. The other quantities are unchecked. Measured with Ti alone, in other stacks: about +0.25 V for 1 nm of its oxide (Maeng et al., Applied Physics Letters 96, 082905, 2010). Measured with Y alone, in other stacks: −0.14 V for 0.1 nm of its oxide, and −0.22 V for 0.7 nm (Zheng et al., IEEE Transactions on Electron Devices, 2022).", "limits": "There is no silicon channel, gate metal or fixed charge, and the layer was put at the interface by hand. The potentials have no explicit long-range electrostatics. PET-MAD's energies favour large dipoles more than r²SCAN's do, so it probably exaggerates differences between layers. The slab's free faces can set its gap. The melt's height is fixed by an assumed volume for each oxide, which the added thickness mostly repeats.", "note": "This is one small glass. Its step scatters from glass to glass by 0.6 to 1.2 V, depending on the layer, so only the mean of many is a prediction. A state's shares are as the DFT code divides it among the atoms, and another division would give other shares.", "zero_of_the_shifts": "The blank only adds HfO₂ to HfO₂, which should shift nothing, yet its vacuum step lies 0.26 ± 0.05 V from that of the stack with no layer, for an unknown cause. So the zero of these shifts is unsure by about that much, and those from the blank were mostly more negative than the measured ones. This layer's mean shift is negative from the blank and positive from the stack with no layer, so the calculation doesn't show which way it moves a threshold.", "threshold_shift_of_all_cells_V": {"mean": -0.105, "standard_error": 0.063, "cells": 127, "mean_from_the_stack_with_no_layer": 0.158}, "r2SCAN": {"vacuum_step_hafnia_less_silica_eV": -1.51, "slab_gap_eV": 3.025, "highest_filled_state_shares": {"O": 0.92, "Si": 0.0, "Hf": 0.04, "Y": 0.02, "Ti": 0.02}, "lowest_empty_state_shares": {"O": 0.18, "Si": 0.0, "Hf": 0.04, "Y": 0.0, "Ti": 0.78}, "threshold_shift_V": 0.626, "largest_force_left_eV_per_angstrom": 0.066, "dopants": {"Ti": {"effective_coordination_number": 4.46, "oxygen_bond_angstrom": 1.893, "share_of_its_oxygens_on_Si": 0.04, "share_of_its_oxygens_on_Hf": 0.75}, "Y": {"effective_coordination_number": 5.49, "oxygen_bond_angstrom": 2.284, "share_of_its_oxygens_on_Si": 0.0, "share_of_its_oxygens_on_Hf": 0.83}}, "Si_O_Si_bridges": 47, "oxygens_on_one_Si": 2, "O_O_bonds": 0}, "structure_from_the_learned_potentials": {"cell_angstrom": [10.5, 10.5, 29.0], "elements": "O Si O O O O Si O O O Si O O Si O O Si Si Si O O Si O O O Si Si O Si O O O Si O O Si Si O O Si O Si O Si O O O O Si Si O O Si O O Si O O Si O O O O O O O Si O O O Si O O O Hf O O O O O Hf O O Hf O O Hf O O O Hf O O O Hf O O O Hf O Hf O O O O O O O O O O O Hf O O Hf Hf Hf O O Hf O O Hf Hf Hf Hf Hf Hf Hf O O O Hf Hf Hf O O O O O O Hf O O O O Y O Y O O Ti O O O Ti O Ti O Ti O O O Ti O Ti", "tags": "01001000101100110111010010110011010010011000100000010010000101110110111111221222111211221221211221211122211212222211212222212122211111112111121211111111111111111111111", "positions_angstrom": [[7.891, 5.193, 6.349], [9.333, 1.815, 10.421], [6.822, 0.282, 8.079], [1.609, 0.13, 8.029], [1.931, 1.586, 10.296], [0.536, 1.276, 5.908], [8.693, 3.921, 7.013], [8.406, 7.182, 8.05], [2.779, 7.928, 9.734], [0.491, 7.145, 7.943], [8.859, 4.705, 10.11], [7.812, 1.728, 9.898], [2.058, 3.404, 5.399], [9.74, 7.282, 8.989], [9.751, 6.09, 10.131], [7.038, 8.878, 9.932], [4.563, 2.6, 8.288], [2.43, 8.246, 11.31], [2.474, 5.252, 11.789], [7.348, 5.096, 10.51], [5.439, 8.671, 7.782], [9.942, 9.376, 11.188], [3.94, 5.146, 5.26], [1.858, 6.798, 5.67], [2.541, 5.366, 10.101], [4.308, 0.776, 5.959], [6.024, 5.902, 10.974], [0.921, 8.828, 11.638], [6.03, 9.64, 8.933], [7.02, 7.79, 5.876], [6.065, 9.828, 12.176], [4.12, 1.302, 11.886], [7.302, 1.797, 8.345], [9.812, 8.748, 9.685], [4.41, 7.724, 5.514], [0.564, 7.515, 6.346], [7.085, 8.698, 11.548], [9.622, 7.086, 5.718], [4.414, 2.258, 5.21], [3.215, 2.327, 11.003], [9.783, 0.526, 11.332], [1.221, 1.483, 8.832], [6.127, 2.892, 8.385], [3.434, 6.524, 5.996], [5.253, 4.932, 12.024], [3.928, 3.719, 7.333], [5.436, 10.142, 5.602], [4.317, 1.161, 7.551], [8.194, 6.815, 6.47], [3.628, 3.622, 5.744], [8.135, 2.38, 7.061], [9.487, 3.394, 10.927], [0.884, 2.815, 6.328], [3.536, 6.479, 7.606], [10.142, 1.551, 9.054], [1.424, 10.497, 6.408], [8.848, 4.271, 8.574], [2.868, 0.084, 5.671], [5.616, 8.594, 6.165], [1.451, 1.104, 18.041], [0.703, 9.109, 6.089], [6.507, 7.21, 11.833], [2.851, 3.61, 11.9], [4.885, 10.293, 9.879], [10.112, 3.799, 6.24], [4.067, 2.83, 9.763], [3.441, 6.496, 9.246], [1.507, 2.741, 7.844], [4.993, 6.317, 9.787], [8.636, 8.832, 12.021], [4.656, 10.318, 11.491], [2.813, 6.86, 12.061], [1.216, 9.034, 18.158], [1.724, 5.137, 13.266], [10.055, 0.622, 22.26], [8.307, 10.006, 21.973], [3.046, 0.911, 20.127], [6.555, 9.684, 23.785], [8.306, 7.282, 21.781], [8.302, 2.032, 21.774], [10.12, 10.232, 18.41], [8.231, 3.798, 18.253], [6.617, 4.579, 16.311], [4.804, 8.536, 23.362], [1.999, 2.766, 15.403], [9.989, 3.874, 16.34], [1.303, 8.538, 23.366], [1.303, 4.759, 21.976], [7.527, 4.637, 13.82], [4.804, 10.006, 21.971], [8.304, 3.283, 23.36], [3.049, 6.163, 20.128], [8.305, 4.757, 21.974], [10.116, 0.891, 20.061], [8.296, 7.546, 19.683], [3.055, 1.991, 23.73], [3.059, 7.242, 23.738], [1.35, 3.637, 18.039], [6.554, 5.871, 22.265], [8.258, 0.983, 18.16], [6.494, 10.157, 18.436], [6.472, 7.728, 16.001], [4.802, 4.758, 21.975], [6.551, 7.243, 23.733], [6.553, 1.991, 23.728], [2.958, 5.468, 16.404], [10.112, 0.919, 16.462], [4.8, 7.283, 21.778], [9.987, 8.695, 19.877], [4.802, 2.032, 21.774], [10.05, 1.99, 23.733], [1.304, 10.007, 21.973], [3.054, 0.622, 22.259], [1.301, 7.285, 21.784], [4.683, 3.387, 14.49], [4.721, 2.284, 19.678], [8.306, 8.535, 23.364], [1.277, 7.589, 19.673], [3.053, 9.684, 23.786], [1.3, 2.034, 21.776], [4.803, 3.283, 23.36], [10.056, 9.682, 23.789], [10.051, 7.24, 23.742], [1.41, 2.281, 19.712], [10.054, 5.873, 22.268], [8.269, 2.347, 19.683], [1.302, 3.285, 23.362], [6.556, 0.62, 22.258], [3.053, 5.873, 22.267], [3.082, 9.997, 18.091], [9.967, 6.127, 20.123], [10.101, 3.401, 19.828], [6.515, 0.88, 20.088], [10.033, 4.881, 18.414], [6.522, 4.922, 18.464], [2.887, 4.466, 14.726], [6.553, 4.431, 23.788], [6.573, 6.129, 20.12], [6.532, 8.617, 19.896], [6.47, 3.404, 19.893], [1.216, 6.164, 18.269], [10.053, 4.43, 23.79], [3.023, 5.006, 18.43], [3.052, 4.431, 23.79], [4.736, 1.02, 18.072], [3.144, 8.595, 19.721], [3.46, 9.331, 11.896], [4.345, 7.44, 16.209], [4.789, 3.692, 18.004], [5.667, 2.398, 16.245], [4.777, 6.33, 18.236], [4.918, 8.874, 18.144], [8.275, 4.536, 15.478], [8.333, 8.961, 17.944], [8.848, 6.259, 15.521], [7.775, 2.293, 15.37], [8.269, 0.654, 15.981], [8.602, 9.435, 15.31], [0.718, 2.471, 16.585], [4.516, 5.996, 14.415], [8.161, 7.868, 16.205], [3.06, 3.482, 19.881], [3.215, 9.268, 16.32], [8.301, 6.301, 18.08], [5.705, 4.802, 13.8], [6.512, 0.295, 16.447], [4.817, 7.629, 19.688]]}, "structure_after_r2SCAN": {"cell_angstrom": [10.5, 10.5, 29.0], "elements": "O Si O O O O Si O O O Si O O Si O O Si Si Si O O Si O O O Si Si O Si O O O Si O O Si Si O O Si O Si O Si O O O O Si Si O O Si O O Si O O Si O O O O O O O Si O O O Si O O O Hf O O O O O Hf O O Hf O O Hf O O O Hf O O O Hf O O O Hf O Hf O O O O O O O O O O O Hf O O Hf Hf Hf O O Hf O O Hf Hf Hf Hf Hf Hf Hf O O O Hf Hf Hf O O O O O O Hf O O O O Y O Y O O Ti O O O Ti O Ti O Ti O O O Ti O Ti", "tags": "01001000101100110111010010110011010010011000100000010010000101110110111111221222111211221221211221211122211212222211212222212122211111112111121211111111111111111111111", "positions_angstrom": [[7.891, 5.193, 6.349], [9.318, 1.824, 10.423], [6.822, 0.282, 8.079], [1.609, 0.13, 8.029], [1.914, 1.577, 10.301], [0.536, 1.276, 5.908], [8.693, 3.921, 7.013], [8.406, 7.182, 8.05], [2.755, 7.899, 9.748], [0.491, 7.145, 7.943], [8.833, 4.712, 10.114], [7.803, 1.732, 9.893], [2.058, 3.404, 5.399], [9.74, 7.282, 8.989], [9.744, 6.092, 10.128], [7.02, 8.87, 9.94], [4.563, 2.6, 8.288], [2.367, 8.209, 11.312], [2.199, 5.216, 11.617], [7.325, 5.101, 10.515], [5.439, 8.671, 7.782], [9.906, 9.381, 11.178], [3.94, 5.146, 5.26], [1.858, 6.798, 5.67], [2.445, 5.333, 9.981], [4.308, 0.776, 5.959], [5.971, 5.853, 11.008], [0.897, 8.873, 11.628], [6.03, 9.64, 8.933], [7.02, 7.79, 5.876], [6.038, 9.81, 12.18], [4.064, 1.24, 11.878], [7.302, 1.797, 8.345], [9.799, 8.753, 9.675], [4.41, 7.724, 5.514], [0.564, 7.515, 6.346], [7.051, 8.662, 11.556], [9.622, 7.086, 5.718], [4.414, 2.258, 5.21], [3.2, 2.303, 10.999], [9.738, 0.526, 11.336], [1.221, 1.483, 8.832], [6.127, 2.892, 8.385], [3.434, 6.524, 5.996], [5.138, 4.875, 11.968], [3.928, 3.719, 7.333], [5.436, 10.142, 5.602], [4.317, 1.161, 7.551], [8.194, 6.815, 6.47], [3.628, 3.622, 5.744], [8.135, 2.38, 7.061], [9.466, 3.399, 10.925], [0.884, 2.815, 6.328], [3.536, 6.479, 7.606], [10.142, 1.554, 9.064], [1.424, 10.497, 6.408], [8.848, 4.271, 8.574], [2.868, 0.084, 5.671], [5.616, 8.594, 6.165], [0.683, 0.665, 17.63], [0.703, 9.109, 6.089], [6.45, 7.187, 11.84], [2.793, 3.612, 11.881], [4.856, 10.257, 9.876], [10.112, 3.799, 6.24], [4.058, 2.81, 9.768], [3.421, 6.478, 9.232], [1.507, 2.741, 7.844], [4.951, 6.29, 9.8], [8.61, 8.808, 12.003], [4.621, 10.257, 11.485], [2.568, 6.774, 12.044], [0.387, 8.598, 17.788], [1.117, 4.948, 12.823], [9.212, 0.214, 21.852], [7.465, 9.598, 21.565], [2.216, 0.494, 19.724], [5.713, 9.276, 23.377], [7.463, 6.874, 21.373], [7.46, 1.625, 21.366], [9.285, 9.771, 18.034], [7.389, 3.363, 17.747], [5.78, 4.162, 15.791], [3.961, 8.129, 22.954], [1.225, 2.318, 14.951], [9.261, 3.337, 15.962], [0.461, 8.13, 22.958], [0.461, 4.352, 21.568], [7.008, 4.018, 13.534], [3.961, 9.599, 21.562], [7.461, 2.876, 22.952], [2.222, 5.74, 19.705], [7.462, 4.349, 21.565], [9.297, 0.475, 19.645], [7.456, 7.122, 19.293], [2.213, 1.583, 23.321], [2.216, 6.834, 23.33], [0.541, 3.18, 17.639], [5.712, 5.463, 21.856], [7.414, 0.539, 17.756], [5.659, 9.697, 18.062], [5.677, 7.154, 15.634], [3.959, 4.351, 21.566], [5.708, 6.835, 23.325], [5.711, 1.584, 23.319], [2.126, 4.981, 15.988], [9.312, 0.424, 16.083], [3.958, 6.876, 21.37], [9.153, 8.266, 19.502], [3.959, 1.625, 21.365], [9.208, 1.582, 23.324], [0.461, 9.6, 21.565], [2.211, 0.214, 21.85], [0.458, 6.878, 21.375], [3.985, 2.925, 14.192], [3.901, 1.862, 19.274], [7.463, 8.128, 22.956], [0.446, 7.144, 19.272], [2.21, 9.276, 23.378], [0.458, 1.627, 21.368], [3.96, 2.876, 22.951], [9.213, 9.274, 23.381], [9.209, 6.832, 23.334], [0.593, 1.848, 19.305], [9.211, 5.466, 21.859], [7.431, 1.933, 19.249], [0.46, 2.878, 22.954], [5.713, 0.212, 21.85], [2.21, 5.466, 21.858], [2.26, 9.551, 17.706], [9.13, 5.696, 19.7], [9.252, 2.98, 19.394], [5.681, 0.474, 19.685], [9.226, 4.434, 17.993], [5.684, 4.515, 18.025], [2.173, 4.015, 14.276], [5.711, 4.024, 23.379], [5.705, 5.704, 19.699], [5.693, 8.195, 19.528], [5.659, 3.003, 19.459], [0.388, 5.719, 17.861], [9.211, 4.023, 23.381], [2.199, 4.556, 18.001], [2.209, 4.024, 23.381], [3.917, 0.56, 17.686], [2.314, 8.164, 19.334], [3.472, 9.217, 11.921], [3.524, 7.013, 15.792], [3.982, 3.238, 17.584], [4.876, 1.864, 15.885], [3.936, 5.876, 17.812], [4.095, 8.405, 17.754], [7.582, 3.985, 15.18], [7.502, 8.521, 17.586], [8.142, 5.745, 15.266], [6.964, 1.771, 15.062], [7.461, 0.121, 15.616], [7.789, 8.885, 14.956], [-0.019, 1.956, 16.167], [3.764, 5.489, 14.117], [7.37, 7.329, 15.868], [2.243, 3.058, 19.475], [2.384, 8.834, 15.94], [7.426, 5.88, 17.697], [5.127, 4.351, 13.752], [5.691, -0.248, 16.063], [3.974, 7.171, 19.287]]}, "run_times": ["melt and quench of 2 cells with the learned potential PET-MAD, 64 runs (167 atoms): 3,027 to 7,310 s each on 4 vCPUs (AMD EPYC, Intel Xeon).", "r²SCAN relaxation, 128 runs (167 atoms): 113 to 884 s each on 16 vCPUs (AMD EPYC, Intel Xeon).", "HSE06 single point, 4 runs (167 atoms): 478 to 940 s each on 16 vCPUs (AMD EPYC, Intel Xeon)."]}